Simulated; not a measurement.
{"formula": "Ga3AlBr6", "space_group": "Cmc2_1", "property": "refractive index and optical absorption", "method": {"name": "r²SCAN+rVV10 by independent particles, moved to HSE06's gap, without excitons, local fields, phonons or spin–orbit coupling", "program": "dft", "known_error": "In our tests on 54 crystals with direct gaps over 1.2 eV, it missed the refractive index measured below the gap by 3% on average, while Abbe numbers were about a quarter too high, and absorption near the edge was often only half the measured."}, "notes": ["Local fields would lower the index and the absorption most for light polarised perpendicular to its chains.", "The onsets share the error of HSE06's gap. In our tests on 31 oxides and halides of Zn, Cd, Ga, In, Ge, Sn or Sb, HSE06's gap was nearly always narrower than the measured one, by 0.55 eV on average.", "Coordinates of k are in the reciprocal axes of the conventional cell.", "The remaining notes are on the crystal's structure and ground state.", "The gap of a halide in r²SCAN+rVV10 is typically 25 to 35% too narrow, by our tests."], "caution": "The crystal's structure or ground state is in some doubt; see the notes after the results.", "values": {"refractive_index_at_long_wavelengths": 2.06, "electronic_permittivity": 4.26, "refractive_index_at_589_nm": 2.16, "refractive_index_at_589_nm_by_polarisation": {"along a": 2.18, "along b": 2.13, "along c": 2.17}, "birefringence_at_long_wavelengths": 0.033, "birefringence_at_589_nm": 0.045, "abbe_number": 15, "onset_of_direct_absorption_at_1_per_μm_eV": 3.65, "onset_above_band_gap_eV": 0.15, "onset_of_direct_absorption_at_10_per_μm_eV": 4.07, "direct_absorption_at_589_nm_per_μm": 0, "efficiency_of_an_ideal_solar_cell_0.5_μm_thick_by_direct_absorption_percent": 0.7}, "structure": {"cell": {"a": 11.437, "b": 15.87, "c": 7.035}, "sites": [["Ga", "4a", 0, 0.0853, 0], ["Ga", "8b", 0.18, 0.4162, 0.0773], ["Al", "4a", 0, 0.279, 0.5994], ["Br", "4a", 0, 0.2437, 0.2839], ["Br", "4a", 0, 0.4256, 0.6166], ["Br", "8b", 0.1644, 0.2308, 0.7576], ["Br", "8b", 0.1773, 0.031, 0.2877]], "relaxed_in": "r²SCAN+rVV10", "starting_structure": "a calculated one from the Alexandria database"}, "ground_state": {"method": "r²SCAN+rVV10", "program": "dft", "energy_above_hull_meV_per_atom": 90, "magnetic_order": "none"}, "notes_on_the_results": {"notes": ["Every transition is moved up by 0.44 eV, which makes the least direct gap 3.61 eV, as in HSE06. The band gap in HSE06 is 3.49 eV, and without phonons nothing is absorbed between the two.", "The transition across r²SCAN+rVV10's least direct gap, at the zone-boundary point k = (0, 1, 0), is weak: its Kane energy 2|p|²/m is 0.04 eV, as a mean over polarisations (0.00 along a, 0.00 along b and 0.12 along c). The first transition at that point whose mean Kane energy is 1 eV or more lies 0.34 eV higher.", "Some polarisation reaches 1 per μm at 3.62 eV, and at 3.77 eV all of them do, a spread of 0.15 eV. By axis, it is first reached at 3.62 eV along a, 3.69 eV along b and 3.77 eV along c.", "Up to 11 eV, the mean ε₂, smoothed by 0.1 eV, has a peak of 6.5 at 5.7 eV.", "The remaining notes are on the crystal's structure and ground state.", "The crystal's relaxation moved far from the starting structure."]}, "run_times": {"this_property": ["HSE06 single point with band energies (20 atoms, 8 k-points, bands at 4 k-points): 30 s on 16 vCPUs (Intel Xeon).", "r²SCAN+rVV10 single point with independent-particle optics (20 atoms, 32 k-points, 16-point k-mesh for the optics, 195 bands, k·p interpolation between the k-points): 2.9 min on 4 vCPUs (Intel Xeon).", "r²SCAN+rVV10 single point with independent-particle optics (20 atoms, 32 k-points, 1 k-point for the optics, 46 empty bands): 96 s on 4 vCPUs (Intel Xeon).", "Together these used 26 vCPU-minutes."]}}